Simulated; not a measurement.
{"formula": "RbKSiSeS2", "space_group": "C2/m", "property": "refractive index and optical absorption", "method": {"name": "r²SCAN+rVV10 by independent particles, moved to HSE06's gap, without excitons, local fields, phonons or spin–orbit coupling", "program": "dft", "known_error": "In our tests on 54 crystals with direct gaps over 1.2 eV, it missed the refractive index measured below the gap by 3% on average, while Abbe numbers were about a quarter too high, and absorption near the edge was often only half the measured."}, "notes": ["The onsets share the error of HSE06's gap. In our tests on 150 semiconductors to which it gave 1 to 4 eV, HSE06 missed the measured gap by 0.3 eV on average, and was up to about 1 eV too narrow in ionic ones.", "Coordinates of k are in the reciprocal axes of the conventional cell.", "The remaining notes are on the crystal's structure and ground state.", "The gap in r²SCAN+rVV10 is typically 20 to 30% too narrow, by our tests."], "structure": {"cell": {"a": 13.398, "b": 6.809, "c": 9.599, "beta": 127}, "sites": [["Rb", "4i", 0.1908, 0, 0.8057], ["K", "4i", 0.414, 0, 0.6418], ["Si", "4i", 0.117, 0, 0.1823], ["Se", "4i", 0.3032, 0, 0.2359], ["S", "4g", 0, 0.2383, 0], ["S", "4i", 0.117, 0, 0.3976]], "relaxed_in": "r²SCAN+rVV10", "starting_structure": "a calculated one from the Open Quantum Materials Database"}, "values": {"refractive_index_at_long_wavelengths": 1.94, "electronic_permittivity": 3.75, "refractive_index_at_589_nm": 1.99, "refractive_index_at_589_nm_by_polarisation": {"along b": 1.91, "at 25° from c": 2.01, "at 12° from a": 2.06}, "birefringence_at_long_wavelengths": 0.125, "birefringence_at_589_nm": 0.149, "abbe_number": 22, "onset_of_direct_absorption_at_1_per_μm_eV": 4.12, "onset_above_band_gap_eV": 0.6, "onset_of_direct_absorption_at_10_per_μm_eV": 4.68, "direct_absorption_at_589_nm_per_μm": 0, "efficiency_of_an_ideal_solar_cell_0.5_μm_thick_by_direct_absorption_percent": 0.1}, "ground_state": {"method": "r²SCAN+rVV10", "program": "dft", "energy_above_hull_meV_per_atom": 3, "magnetic_order": "none"}, "notes_on_the_results": {"notes": ["Every transition is moved up by 0.65 eV, which makes the least direct gap 3.60 eV, as in HSE06. The band gap in HSE06 is 3.52 eV, and without phonons nothing is absorbed between the two.", "The transition across r²SCAN+rVV10's least direct gap, at the zone-boundary point k = (1, 0, −0.5), is forbidden or nearly so: its Kane energy 2|p|²/m is under 0.01 eV. The first transition at that point whose mean Kane energy is 1 eV or more lies 0.97 eV higher.", "Direct absorption that is under 1 per μm, but can still matter in a thick piece, begins at the least direct gap of 3.60 eV.", "Some polarisation reaches 1 per μm at 3.91 eV, and at 4.27 eV all of them do, a spread of 0.35 eV. The first polarisation lies at 5° from a and the last at 17° from c, 75° apart.", "Up to 11 eV, the mean ε₂, smoothed by 0.1 eV, has a peak of 7.8 at 8.6 eV."]}, "run_times": {"this_property": ["HSE06 single point with band energies (12 atoms, 36 k-points, bands at 4 k-points): 13 s on 16 vCPUs (Intel Xeon).", "r²SCAN+rVV10 single point with independent-particle optics (12 atoms, 48 k-points, 112 bands, k·p interpolation between the k-points): 98 s on 4 vCPUs (Intel Xeon).", "r²SCAN+rVV10 single point with independent-particle optics (12 atoms, 48 k-points, 1 k-point for the optics, 27 empty bands): 51 s on 4 vCPUs (Intel Xeon).", "Together these used 13 vCPU-minutes."]}}